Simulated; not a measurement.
{"formula": "CaZn3F8", "space_group": "Cm", "property": "Pockels effect", "method": {"name": "r²SCAN perturbation theory for χ⁽²⁾, the Raman tensors, the Born charges and the vibrations at Γ, in a clamped cell at 0 K and at low optical frequency", "program": "The DFT code, with our own scripts for combining those by Veithen, Gonze and Ghosez's formula", "known_error": "In our tests on ten bulk crystals with gaps over 1.5 eV in r²SCAN, a main entry was typically 16% from the measured one and 0.6 to 1.3 times it, but three or four times off against films of AlN and GaN, and other entries were rougher."}, "notes": ["r is in Voigt's notation, with x along a, y along b and z normal to both. Symmetry gives the entries that aren't listed, and all change sign in the inverted crystal.", "Each largest value is over all polarisations of the light and directions of the field. The field's sense, which isn't given, is the one that makes r positive, and its parts' signs follow that.", "A field E changes the refractive index n by −n³rE/2.", "The electrons' and the ions' parts are given for the six largest entries only.", "The remaining notes are on the crystal's structure and ground state.", "The gap of a halide in r²SCAN is typically 25 to 35% too narrow, by our tests."], "structure": {"cell": {"a": 12.441, "b": 3.9, "c": 6.498, "beta": 95.26}, "sites": [["Ca", "2a", 0, 0, 0], ["Zn", "2a", 0.1715, 0, 0.5673], ["Zn", "2a", 0.282, 0, 0.1366], ["Zn", "2a", 0.4728, 0, 0.5203], ["F", "2a", 0.1365, 0, 0.2487], ["F", "2a", 0.1794, 0, 0.8729], ["F", "2a", 0.3141, 0, 0.462], ["F", "2a", 0.4589, 0, 0.2098], ["F", "2a", 0.4603, 0, 0.8263], ["F", "2a", 0.6403, 0, 0.5563], ["F", "2a", 0.819, 0, 0.0864], ["F", "2a", 0.9989, 0, 0.5697]], "relaxed_in": "r²SCAN", "starting_structure": "a calculated one from the Alexandria database"}, "values": {"largest_r_pm_per_V": 2.46, "largest_n3r_pm_per_V": 8.23, "largest_n3r_over_the_permittivity_along_the_field_pm_per_V": 0.89, "of_the_largest_r": {"light_polarised": "at θ = 23° from z and φ = 180° from x", "field": "at θ = 23° from z and φ = 180° from x", "electrons_part_pm_per_V": 0.05, "ions_part_pm_per_V": 2.42, "clamped_permittivity_along_the_field": 9.23, "vibrations_that_give_most": [{"frequency_cm-1": 97, "part_pm_per_V": 1.52, "kinetic_energy": "74% on F and 19% on Zn"}, {"frequency_cm-1": 207, "part_pm_per_V": -0.51, "kinetic_energy": "71% on F and 26% on Zn"}, {"frequency_cm-1": 151, "part_pm_per_V": 0.41, "kinetic_energy": "69% on F, 20% on Ca and 11% on Zn"}]}, "r_pm_per_V": {"r33": 2.09, "r11": -1.0, "r53": -0.63, "r62": 0.62, "r31": -0.56, "r51": 0.45, "r13": 0.32, "r23": 0.2, "r21": 0.16, "r42": -0.04}, "electrons_parts_pm_per_V": {"r33": 0.03, "r11": -0.12, "r53": -0.04, "r62": 0.15, "r31": -0.04, "r51": -0.05}, "ions_parts_pm_per_V": {"r33": 2.06, "r11": -0.87, "r53": -0.59, "r62": 0.47, "r31": -0.51, "r51": 0.5}, "refractive_indices_for_light_polarised": {"at θ = 55° from z and φ = 180° from x": 1.493, "along b": 1.499, "at θ = 35° from z and φ = 0° from x": 1.499}}, "ground_state": {"method": "r²SCAN", "program": "dft", "energy_above_hull_meV_per_atom": 58, "magnetic_order": "none"}, "notes_on_the_results": {"notes": ["The electrons' response keeps r²SCAN's own gap, which is about 4.7 eV on its k-mesh, though a mesh can miss the band edges. The cell is clamped, as above its acoustic resonances, so the part that a piezoelectric strain adds is left out.", "The product n³r is largest for about the same light and field as r.", "The ratio of n³r to the clamped permittivity along the field is largest for about the same light and field as r."]}, "run_times": {"this_property": ["r²SCAN DFPT Raman tensors and χ⁽²⁾ with their ground state (12 atoms, 48 k-points, 144-point k-mesh for the density and further k-points of its own for the field's response): 52 s on 16 vCPUs (Intel Xeon).", "r²SCAN DFPT Γ-point phonons, permittivity and Born charges with their ground state (12 atoms, 60 k-points, further k-points of its own for the field's response): 17 s on 16 vCPUs (AMD EPYC).", "Together these used 18 vCPU-minutes."]}}